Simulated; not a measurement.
{"formula": "SnNb2F11", "space_group": "Ibam", "property": "magnetic ground state among collinear orders", "method": {"name": "r²SCAN", "program": "dft", "known_error": "On oxides and halides that come out as metals without a U in our tests, it told rightly whether a magnet has a net moment or is an antiferromagnet in 25 of 44, and gave moments to 32 of 38 that have no magnetic order. Its competing phases and elements may have used any of our builds. Put on one zero, their energies agreed within 0.13 meV per atom in nine of ten, but about one magnetic run in fifty ended in another state."}, "notes": ["The moments are spins alone, and a site's is that within a sphere whose radius is about 0.4 of its atom's shortest bond.", "The values with spin–orbit coupling rest on a further run, with no atom moved and the spins started along c. All the others leave it out.", "The polarisation is averaged over about 0.1 eV.", "Without a U, r²SCAN can turn an insulating oxide or halide with moments into a metal.", "r²SCAN can give a metal moments that are too large, or that the real one lacks, and can choose the wrong order."], "caution": "Some of these results are doubtful; see the notes after them.", "structure": {"cell": {"a": 7.693, "b": 10.001, "c": 11.108}, "sites": [["Sn", "4a", 0, 0, 0.25], ["Nb", "8j", 0.1312, 0.3202, 0], ["F", "4d", 0.5, 0, 0], ["F", "8j", 0.1336, 0.7179, 0], ["F", "16k", 0.0995, 0.1922, 0.1298], ["F", "16k", 0.2452, 0.0758, 0.3792]], "relaxed_in": "r²SCAN", "starting_structure": "a calculated one from the Alexandria database"}, "values": {"magnetic_order": "ferromagnetic", "kind_of_order_is_decided_in_this_method": false, "net_moment_μB_per_formula_unit": 1.0, "magnetisation_T": 0.055, "site_moments_μB": {"Nb": 0.24}, "spin_polarisation_at_fermi_level_percent": 100, "whole_band_gap_of_the_insulating_spin_eV": 3.26, "with_spin_orbit": {"sizes_of_spin_moments_μB": {"Nb": 0.24}, "net_spin_moment_μB_per_formula_unit": 1.0}, "without_it_on_the_same_k_points": {"sizes_of_spin_moments_μB": {"Nb": 0.24}, "net_spin_moment_μB_per_formula_unit": 1.0}, "list_of_orders": [{"order": "parallel spins", "energy_meV_per_magnetic_atom": 0}, {"order": "spins opposed in none of the Nb–Nb pairs at 4.09 Å, none at 4.12 Å and all at 5.91 Å", "energy_meV_per_magnetic_atom": 0.4}, {"order": "spins opposed in all of the Nb–Nb pairs at 4.09 Å, none at 4.12 Å and all at 5.91 Å", "energy_meV_per_magnetic_atom": 6.5}, {"order": "spins opposed in all of the Nb–Nb pairs at 4.09 Å, none at 4.12 Å and none at 5.91 Å", "energy_meV_per_magnetic_atom": 7.1}, {"order": "spins opposed in all of the Nb–Nb pairs at 4.09 Å, all at 4.12 Å and none at 5.91 Å", "energy_meV_per_magnetic_atom": 63}]}, "ground_state": {"method": "r²SCAN", "program": "dft", "energy_above_hull_meV_per_atom": 43}, "notes_on_the_results": {"notes": ["By their coarse meshes of k-points, the list's energies can be several meV off.", "The magnetic order is undecided, since the lowest states are too close to rank with confidence. One of them has opposed spins and no net moment, and the values are for another. The pairs that F bridges at over 140° are Nb–F–Nb at 4.09 Å (161°) and 4.12 Å (180°).", "This is the lowest state found from ten collinear starts. The list's distances and energies, per Nb, are from rougher runs with fewer k-points, on the structure relaxed from parallel spins. With the full k-points, and relaxed only where that promised a gain, the best other state lies 0.5 meV per Nb higher. The list leaves out further states, from +23 up.", "It is a half-metal, with its gap in the minority spin."]}}